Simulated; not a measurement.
{"formula": "PbInSe2Br", "space_group": "P2_1/m", "property": "Bader charges", "method": {"name": "r²SCAN+rVV10, with Bader's analysis of the density", "program": "our DFT code", "known_error": "In our tests on over 100 crystals, our DFT code's and VASP's mean charges of an element differed by 0.01 e in the median, and by about 0.3 e at most, in perchlorates, where our DFT code's match a calculation with all the electrons."}, "notes": ["A Bader charge is not an oxidation state: in a salt it's usually smaller, and in an alloy it also counts how the atoms share the space.", "Our own script averages the atoms' charges, and gives any maximum of the density on a bond between two like atoms of a non-metal or metalloid to those atoms.", "The values leave out spin–orbit coupling."], "caution": "The crystal's structure or ground state is in some doubt; see the notes after the results.", "structure": {"cell": {"a": 6.434, "b": 5.83, "c": 8.206, "beta": 97.36}, "sites": [["Pb", "2e", 0.255, 0.25, 0.4092], ["In", "2e", 0.0782, 0.25, 0.8526], ["Se", "2e", 0.8726, 0.25, 0.5606], ["Se", "2e", 0.933, 0.25, 0.1288], ["Br", "2e", 0.4661, 0.25, 0.8057]], "relaxed_in": "r²SCAN+rVV10", "starting_structure": "a calculated one from the Alexandria database"}, "values": {"mean_charges_e": {"Pb": 0.97, "In": 1.23, "Se": -0.81, "Br": -0.59}, "mean_basin_volumes_Å3": {"Pb": 29.6, "In": 18.8, "Se": 32.1, "Br": 39.4}}, "ground_state": {"method": "r²SCAN+rVV10", "program": "our DFT code", "energy_above_hull_meV_per_atom": 72, "magnetic_order": "none"}, "notes_on_the_results": {"notes": ["The remaining notes are on the crystal's structure and ground state.", "Spin–orbit coupling narrows the gap in r²SCAN+rVV10 little, if at all. In our tests on such compounds of Pb, Bi or Po, that gap was typically 20 to 30% narrower than HSE06's, which may itself be too wide."]}, "run_times": {"this_property": ["Our DFT code, r²SCAN+rVV10 single point with Bader charges (10 atoms, 150 k-points): 18 s on 16 vCPUs (Intel Xeon)."]}}